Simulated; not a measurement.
{"material": "amorphous Tm₀.₈Nb₀.₂O₁.₇ on InP", "family": "amorphous insulators on silicon, germanium and other cubic channels", "design": {"channel": "InP", "host": "Tm", "guest": "Nb", "share": 0.2, "nitrogen": 0}, "what": "one periodic stack of amorphous Tm₀.₈Nb₀.₂O₁.₇ and InP(001), with two interfaces", "formula": "In48Nb10Tm40O97P40", "method": "A stack is periodic, with two abrupt interfaces on InP(001), and has no native oxide, interlayer, hydrogen or fixed charge. Both of the channel's faces end in In. The insulator has just enough extra anions to take the electrons of the faces' cut bonds. The insulator was melted and quenched between the faces by the learned potential PET-MAD, with every mass set to 25 u, under restraints that keep the channel whole, its back bonds free of anions, the anions apart and the film unpolarised. Then r²SCAN relaxed it for up to about eight steps at one k-point, with the channel's inner planes held, and lined up the two sides by the potentials at their atoms. The insulator's edges are medians over 6 cells of the glass alone, which PET-MAD quenched and r²SCAN relaxed. They are from PBE0 with 1/ε∞ of exact exchange, in one snapshot of PET-MAD's zero-point and 300 K vibrations. The channel's edges are HSE06's at r²SCAN's lattice, with the valence edge raised as spin–orbit coupling raises r²SCAN's. The code is our DFT code, but for the channel's lattice and spin–orbit shift and the glass's ε∞, which are VASP's.", "check_against_measurements": {"summary": "This method failed its check, against internal photoemission from one group on 12 channels and photoemission from seven groups on silicon. Between channels, a change in the insulator's conduction edge over the channel's valence edge was 0.68 eV off (root mean square), where 0.5 was allowed and predicting no change gives 0.70. A change of insulator was 0.69 eV off for electrons, against 0.64, and 0.87 for holes, against 0.92. Without silica, both were about twice as far off as predicting no change. Against internal photoemission, the conduction edges of insulators other than silica lay 0.5 eV too low on silicon, on average, and 0.5 eV too high on germanium. Barriers for holes were 0.7 eV too high on average, and Al₂O₃'s and HfO₂'s on silicon 0.9 to 2.3 eV too high. Nine of the alloy channels weren't compared, SiGe among them. The channel's gap, which the barrier for electrons subtracts, is unchecked, as are the density, the permittivity and the bonds.", "properties": {}}, "known_limit": "Where our DFT code holds a lanthanide's 4f shell in the core, it uses pslibrary's PAW files with an added f projector. That projector was set by agreement with VASP, so a repeat in VASP isn't wholly independent.", "caveats": ["The potential feels no long-range field, and it sets where the ions near the interface end up, and so the interface's dipole. Melting eight pairs again in r²SCAN moved their mean barriers by up to 0.7 eV, and the standard errors leave that out.", "A stack has a gap if r²SCAN gives it over 0.3 eV at its one k-point. The others are averaged in, and the mean is unsound if they are the majority.", "The learned potential treated Tm as Lu. DFT has Tm with its 4f shell in the core, so the edges leave out any 4f levels.", "By our own rule, a cell is partly crystallised if its cations' strongest Bragg peak is over half a perfect crystal's. Glassy ones have 0.15 to 0.4 of it, and some lie between.", "The hybrid's gaps of these glasses can miss those of real films by about 2 eV either way. Silica's is 9.9 eV against a measured 8.9 (Afanas'ev and Stesmans, 2000)."], "this_stack": {"electron_barrier_ev": 2.252, "hole_barrier_ev": 1.728, "r2scan_gap_at_one_k_point_ev": 1.814}, "mean_of_all_stacks": {"electron_barrier_ev": 2.134, "hole_barrier_ev": 1.851, "percent_with_a_gap": 100.0}, "partly_crystallised": false, "strongest_bragg_peak_of_the_cations": 0.185, "mean_atom_of_the_channel_faces": {"bonds_to_insulator_anions": 2.312, "bonds_to_insulator_cations": 0.125, "bonds_along_the_face": 0.0, "share_with_under_four_bonds": 0.0}, "largest_force_left_ev_angstrom": 0.083, "quench_ps": 13.8, "structure_from_learned_potential": {"lattice_angstrom": [[11.81, 0.0, 0.0], [0.0, 11.81, 0.0], [0.0, 0.0, 31.427]], "sites_fractional": [["In", 0.005, 0.9679, 0.4783], ["In", 0.2361, 0.2453, 0.4749], ["In", 0.0286, 0.5001, 0.4652], ["In", 0.2438, 0.7594, 0.4713], ["In", 0.4769, 0.9676, 0.4654], ["In", 0.748, 0.2728, 0.4794], ["In", 0.4592, 0.4667, 0.4698], ["In", 0.7691, 0.7713, 0.4605], ["P", 0.126, 0.3608, 0.419], ["P", 0.3702, 0.1236, 0.4276], ["P", 0.1223, 0.8752, 0.4195], ["P", 0.3737, 0.628, 0.4255], ["P", 0.6162, 0.3716, 0.4256], ["P", 0.873, 0.1235, 0.4314], ["P", 0.6265, 0.8809, 0.4183], ["P", 0.8846, 0.6196, 0.4228], ["In", 0.9881, 0.239, 0.3767], ["In", 0.2493, 0.0023, 0.3754], ["In", 0.0004, 0.7487, 0.3736], ["In", 0.2512, 0.5018, 0.3762], ["In", 0.4978, 0.2456, 0.3766], ["In", 0.7577, 0.0125, 0.3763], ["In", 0.4988, 0.7449, 0.3756], ["In", 0.7457, 0.4969, 0.3773], ["P", 0.125, 0.125, 0.3288], ["P", 0.375, 0.375, 0.3288], ["P", 0.125, 0.625, 0.3288], ["P", 0.375, 0.875, 0.3288], ["P", 0.625, 0.125, 0.3288], ["P", 0.875, 0.375, 0.3288], ["P", 0.625, 0.625, 0.3288], ["P", 0.875, 0.875, 0.3288], ["In", 0.0, 0.0, 0.2818], ["In", 0.25, 0.25, 0.2818], ["In", 0.0, 0.5, 0.2818], ["In", 0.25, 0.75, 0.2818], ["In", 0.5, 0.0, 0.2818], ["In", 0.75, 0.25, 0.2818], ["In", 0.5, 0.5, 0.2818], ["In", 0.75, 0.75, 0.2818], ["P", 0.125, 0.375, 0.2349], ["P", 0.375, 0.125, 0.2349], ["P", 0.125, 0.875, 0.2349], ["P", 0.375, 0.625, 0.2349], ["P", 0.625, 0.375, 0.2349], ["P", 0.875, 0.125, 0.2349], ["P", 0.625, 0.875, 0.2349], ["P", 0.875, 0.625, 0.2349], ["In", 0.0, 0.25, 0.1879], ["In", 0.25, 0.0, 0.1879], ["In", 0.0, 0.75, 0.1879], ["In", 0.25, 0.5, 0.1879], ["In", 0.5, 0.25, 0.1879], ["In", 0.75, 0.0, 0.1879], ["In", 0.5, 0.75, 0.1879], ["In", 0.75, 0.5, 0.1879], ["P", 0.125, 0.125, 0.1409], ["P", 0.375, 0.375, 0.1409], ["P", 0.125, 0.625, 0.1409], ["P", 0.375, 0.875, 0.1409], ["P", 0.625, 0.125, 0.1409], ["P", 0.875, 0.375, 0.1409], ["P", 0.625, 0.625, 0.1409], ["P", 0.875, 0.875, 0.1409], ["In", 0.0054, 0.9983, 0.0949], ["In", 0.2507, 0.2503, 0.0903], ["In", 0.006, 0.498, 0.0921], ["In", 0.2554, 0.7437, 0.0919], ["In", 0.4978, 0.0038, 0.0942], ["In", 0.7504, 0.2484, 0.096], ["In", 0.4999, 0.5029, 0.0932], ["In", 0.7494, 0.7474, 0.0935], ["P", 0.138, 0.3873, 0.0409], ["P", 0.3818, 0.1238, 0.0419], ["P", 0.1302, 0.8755, 0.0463], ["P", 0.3882, 0.6271, 0.0402], ["P", 0.6293, 0.374, 0.0494], ["P", 0.8881, 0.1371, 0.0505], ["P", 0.6267, 0.8808, 0.0496], ["P", 0.8704, 0.6155, 0.0439], ["In", 0.9956, 0.2689, 0.9977], ["In", 0.278, 0.9734, 0.9971], ["In", 0.9822, 0.7611, 0.0044], ["In", 0.2928, 0.4861, 0.9875], ["In", 0.5055, 0.2695, 0.9978], ["In", 0.768, 0.0036, 0.0098], ["In", 0.5069, 0.7718, 0.9947], ["In", 0.7695, 0.4652, 0.9971], ["O", 0.8552, 0.9295, 0.7169], ["Tm", 0.7126, 0.3553, 0.8977], ["O", 0.1315, 0.3054, 0.5296], ["Tm", 0.371, 0.0096, 0.7695], ["O", 0.9122, 0.2626, 0.6823], ["O", 0.9064, 0.4388, 0.6341], ["O", 0.6561, 0.4745, 0.949], ["O", 0.1699, 0.6433, 0.7566], ["O", 0.1537, 0.2456, 0.669], ["O", 0.1295, 0.8439, 0.5183], ["Tm", 0.9885, 0.5641, 0.7542], ["Tm", 0.7405, 0.8706, 0.9215], ["Tm", 0.5444, 0.3572, 0.5918], ["O", 0.0751, 0.4931, 0.8869], ["O", 0.5252, 0.4792, 0.5355], ["O", 0.6715, 0.0219, 0.9527], ["O", 0.6624, 0.7952, 0.6903], ["O", 0.1406, 0.2523, 0.8619], ["O", 0.4234, 0.1064, 0.9114], ["O", 0.3164, 0.866, 0.5961], ["Tm", 0.858, 0.4354, 0.5665], ["Tm", 0.1295, 0.2478, 0.7395], ["Tm", 0.6811, 0.6875, 0.6269], ["Tm", 0.1595, 0.6597, 0.9063], ["O", 0.1577, 0.6103, 0.4931], ["O", 0.9978, 0.7479, 0.5882], ["O", 0.7816, 0.1701, 0.7811], ["O", 0.346, 0.4028, 0.597], ["Tm", 0.157, 0.7775, 0.6157], ["Tm", 0.0192, 0.9494, 0.932], ["O", 0.3015, 0.0144, 0.8366], ["O", 0.9413, 0.0528, 0.5339], ["Tm", 0.0126, 0.701, 0.527], ["O", 0.263, 0.0966, 0.6147], ["O", 0.8682, 0.3904, 0.7536], ["O", 0.7222, 0.3241, 0.5963], ["Tm", 0.2836, 0.238, 0.9156], ["Tm", 0.6549, 0.0548, 0.8096], ["Tm", 0.155, 0.7689, 0.8109], ["Tm", 0.0931, 0.0663, 0.6482], ["O", 0.4982, 0.8815, 0.788], ["O", 0.9982, 0.5123, 0.5318], ["O", 0.2381, 0.5657, 0.835], ["O", 0.3103, 0.376, 0.8725], ["O", 0.6491, 0.1777, 0.8644], ["O", 0.5351, 0.9541, 0.6088], ["O", 0.0478, 0.0697, 0.8796], ["Tm", 0.3297, 0.932, 0.8961], ["Tm", 0.5654, 0.2131, 0.7115], ["Tm", 0.3895, 0.9889, 0.6465], ["Tm", 0.9118, 0.9151, 0.5822], ["O", 0.6238, 0.3949, 0.7339], ["Tm", 0.263, 0.7627, 0.7117], ["O", 0.4167, 0.1365, 0.6846], ["O", 0.3215, 0.4419, 0.6873], ["O", 0.2234, 0.8746, 0.7626], ["O", 0.1977, 0.3807, 0.7845], ["Nb", 0.6519, 0.5775, 0.5327], ["O", 0.0902, 0.9545, 0.5938], ["O", 0.3929, 0.8738, 0.9623], ["Nb", 0.8694, 0.3, 0.8012], ["Tm", 0.604, 0.7916, 0.8307], ["O", 0.8921, 0.2727, 0.8704], ["O", 0.8532, 0.6016, 0.7123], ["O", 0.6625, 0.5343, 0.6607], ["O", 0.3619, 0.8708, 0.5041], ["O", 0.6052, 0.9578, 0.874], ["O", 0.0692, 0.7685, 0.9478], ["O", 0.3232, 0.3888, 0.4978], ["O", 0.6425, 0.1836, 0.5211], ["O", 0.0649, 0.4373, 0.7069], ["Tm", 0.8196, 0.1963, 0.6278], ["O", 0.7478, 0.7441, 0.8715], ["Tm", 0.5105, 0.4921, 0.6916], ["O", 0.4898, 0.1843, 0.5888], ["O", 0.1181, 0.2729, 0.9431], ["O", 0.4454, 0.4985, 0.7968], ["O", 0.7324, 0.0612, 0.593], ["O", 0.8203, 0.5208, 0.8935], ["Tm", 0.4113, 0.5351, 0.8648], ["O", 0.2322, 0.7948, 0.8721], ["O", 0.7467, 0.8903, 0.7977], ["O", 0.8974, 0.2842, 0.5206], ["Nb", 0.5973, 0.0855, 0.5646], ["O", 0.2093, 0.6511, 0.6619], ["O", 0.7815, 0.8299, 0.6147], ["O", 0.4083, 0.6442, 0.7249], ["O", 0.3648, 0.3329, 0.9658], ["O", 0.7428, 0.4513, 0.5117], ["O", 0.8563, 0.6039, 0.8065], ["O", 0.5744, 0.6924, 0.5711], ["O", 0.9078, 0.0307, 0.6403], ["Tm", 0.2063, 0.4687, 0.5454], ["O", 0.9557, 0.1216, 0.9508], ["O", 0.5854, 0.4704, 0.8674], ["Tm", 0.3001, 0.5172, 0.7579], ["Tm", 0.1387, 0.0809, 0.8197], ["Tm", 0.8729, 0.1167, 0.7236], ["Nb", 0.0162, 0.197, 0.5411], ["Tm", 0.4693, 0.8331, 0.5624], ["O", 0.5315, 0.1127, 0.7673], ["O", 0.7681, 0.5921, 0.5752], ["O", 0.9991, 0.4372, 0.8164], ["O", 0.6037, 0.2387, 0.9426], ["O", 0.889, 0.8295, 0.5049], ["O", 0.5075, 0.6874, 0.8715], ["O", 0.1419, 0.1025, 0.507], ["O", 0.7481, 0.3778, 0.8265], ["Tm", 0.8927, 0.8287, 0.8326], ["Tm", 0.0428, 0.9061, 0.7355], ["O", 0.042, 0.9263, 0.8077], ["O", 0.0158, 0.6938, 0.8565], ["O", 0.2494, 0.6208, 0.5814], ["O", 0.6402, 0.7428, 0.9542], ["O", 0.5556, 0.9669, 0.5257], ["Tm", 0.5228, 0.7784, 0.7333], ["Tm", 0.2233, 0.9787, 0.552], ["O", 0.2401, 0.1359, 0.7658], ["O", 0.6377, 0.6745, 0.7752], ["O", 0.7128, 0.1313, 0.6836], ["O", 0.5108, 0.3333, 0.6577], ["O", 0.3009, 0.5718, 0.9306], ["O", 0.3994, 0.8868, 0.7027], ["Nb", 0.0085, 0.2066, 0.9033], ["Nb", 0.0438, 0.3719, 0.6546], ["Tm", 0.6241, 0.4912, 0.7964], ["O", 0.0483, 0.0799, 0.7162], ["O", 0.6421, 0.6671, 0.4856], ["Nb", 0.5827, 0.1017, 0.91], ["O", 0.4458, 0.5958, 0.6374], ["Nb", 0.3025, 0.5414, 0.6325], ["O", 0.2071, 0.0133, 0.9376], ["Tm", 0.3319, 0.2586, 0.6443], ["Tm", 0.74, 0.9483, 0.6607], ["Tm", 0.7912, 0.4442, 0.6923], ["O", 0.8727, 0.8876, 0.9762], ["Nb", 0.9316, 0.5516, 0.8548], ["O", 0.1378, 0.4402, 0.615], ["Nb", 0.1719, 0.4148, 0.8435], ["Tm", 0.792, 0.7561, 0.7423], ["O", 0.9992, 0.2239, 0.5998], ["O", 0.8696, 0.3508, 0.9646], ["Tm", 0.6515, 0.6149, 0.9066], ["O", 0.1422, 0.8785, 0.6758], ["O", 0.9696, 0.7532, 0.7643], ["O", 0.0042, 0.2048, 0.7867], ["O", 0.8884, 0.9198, 0.8888]]}, "structure_after_r2scan": {"lattice_angstrom": [[11.81, 0.0, 0.0], [0.0, 11.81, 0.0], [0.0, 0.0, 31.427]], "sites_fractional": [["In", 0.9951, 0.9813, 0.4735], ["In", 0.2342, 0.2414, 0.4744], ["In", 0.0292, 0.4998, 0.4629], ["In", 0.2551, 0.7554, 0.4781], ["In", 0.485, 0.9819, 0.4746], ["In", 0.7495, 0.2856, 0.4748], ["In", 0.4588, 0.4636, 0.472], ["In", 0.7742, 0.7753, 0.4599], ["P", 0.1286, 0.3604, 0.418], ["P", 0.3727, 0.1221, 0.4287], ["P", 0.1274, 0.8712, 0.4244], ["P", 0.3781, 0.6295, 0.4275], ["P", 0.6141, 0.3797, 0.4231], ["P", 0.8715, 0.1298, 0.4288], ["P", 0.6259, 0.8896, 0.4222], ["P", 0.8836, 0.6205, 0.422], ["In", 0.9913, 0.2411, 0.3755], ["In", 0.2488, 0.0, 0.3775], ["In", 0.0044, 0.752, 0.3751], ["In", 0.2548, 0.505, 0.3773], ["In", 0.4975, 0.2452, 0.3772], ["In", 0.7561, 0.0115, 0.3762], ["In", 0.5025, 0.7493, 0.3778], ["In", 0.7467, 0.4997, 0.3763], ["P", 0.125, 0.125, 0.3288], ["P", 0.375, 0.375, 0.3288], ["P", 0.125, 0.625, 0.3288], ["P", 0.375, 0.875, 0.3288], ["P", 0.625, 0.125, 0.3288], ["P", 0.875, 0.375, 0.3288], ["P", 0.625, 0.625, 0.3288], ["P", 0.875, 0.875, 0.3288], ["In", 0.0, 0.0, 0.2818], ["In", 0.25, 0.25, 0.2818], ["In", 0.0, 0.5, 0.2818], ["In", 0.25, 0.75, 0.2818], ["In", 0.5, 0.0, 0.2818], ["In", 0.75, 0.25, 0.2818], ["In", 0.5, 0.5, 0.2818], ["In", 0.75, 0.75, 0.2818], ["P", 0.125, 0.375, 0.2349], ["P", 0.375, 0.125, 0.2349], ["P", 0.125, 0.875, 0.2349], ["P", 0.375, 0.625, 0.2349], ["P", 0.625, 0.375, 0.2349], ["P", 0.875, 0.125, 0.2349], ["P", 0.625, 0.875, 0.2349], ["P", 0.875, 0.625, 0.2349], ["In", 0.0, 0.25, 0.1879], ["In", 0.25, 0.0, 0.1879], ["In", 0.0, 0.75, 0.1879], ["In", 0.25, 0.5, 0.1879], ["In", 0.5, 0.25, 0.1879], ["In", 0.75, 0.0, 0.1879], ["In", 0.5, 0.75, 0.1879], ["In", 0.75, 0.5, 0.1879], ["P", 0.125, 0.125, 0.1409], ["P", 0.375, 0.375, 0.1409], ["P", 0.125, 0.625, 0.1409], ["P", 0.375, 0.875, 0.1409], ["P", 0.625, 0.125, 0.1409], ["P", 0.875, 0.375, 0.1409], ["P", 0.625, 0.625, 0.1409], ["P", 0.875, 0.875, 0.1409], ["In", 0.0049, 0.998, 0.0948], ["In", 0.2509, 0.2494, 0.09], ["In", 0.0044, 0.4981, 0.0919], ["In", 0.2539, 0.7439, 0.0915], ["In", 0.4968, 0.0041, 0.0938], ["In", 0.7487, 0.2492, 0.096], ["In", 0.4979, 0.504, 0.093], ["In", 0.7479, 0.7474, 0.0931], ["P", 0.1343, 0.3844, 0.041], ["P", 0.3792, 0.123, 0.0409], ["P", 0.1261, 0.8737, 0.0457], ["P", 0.3813, 0.6228, 0.0397], ["P", 0.6227, 0.3704, 0.0496], ["P", 0.8852, 0.1354, 0.0508], ["P", 0.6243, 0.8799, 0.0493], ["P", 0.8635, 0.6098, 0.044], ["In", 0.9909, 0.2655, 0.998], ["In", 0.2722, 0.9731, 0.9961], ["In", 0.976, 0.7561, 0.0056], ["In", 0.2826, 0.4784, 0.9868], ["In", 0.4991, 0.2712, 0.9955], ["In", 0.7655, 0.0042, 0.0088], ["In", 0.499, 0.7699, 0.9962], ["In", 0.7607, 0.4581, 0.9963], ["O", 0.835, 0.9219, 0.7159], ["Tm", 0.6947, 0.3421, 0.8961], ["O", 0.1274, 0.2958, 0.5272], ["Tm", 0.3521, 0.0064, 0.7692], ["O", 0.911, 0.2457, 0.6834], ["O", 0.872, 0.3968, 0.6306], ["O", 0.6409, 0.4592, 0.9499], ["O", 0.1493, 0.6377, 0.756], ["O", 0.1412, 0.2407, 0.6673], ["O", 0.1532, 0.8165, 0.5298], ["Tm", 0.9657, 0.5566, 0.7524], ["Tm", 0.7288, 0.8591, 0.9239], ["Tm", 0.5233, 0.398, 0.6017], ["O", 0.0561, 0.4815, 0.886], ["O", 0.5188, 0.4915, 0.5362], ["O", 0.6624, 0.0137, 0.9533], ["O", 0.6485, 0.7812, 0.6896], ["O", 0.1212, 0.2419, 0.8616], ["O", 0.4104, 0.0954, 0.9126], ["O", 0.3189, 0.8623, 0.5976], ["Tm", 0.8554, 0.4316, 0.5621], ["Tm", 0.107, 0.2381, 0.7382], ["Tm", 0.6946, 0.6746, 0.6314], ["Tm", 0.1421, 0.6475, 0.905], ["O", 0.158, 0.6026, 0.4912], ["O", 0.9842, 0.7463, 0.5873], ["O", 0.7602, 0.1578, 0.7807], ["O", 0.3214, 0.3986, 0.597], ["Tm", 0.1507, 0.775, 0.6103], ["Tm", 0.0089, 0.94, 0.9326], ["O", 0.2835, 0.0081, 0.8372], ["O", 0.9279, 0.052, 0.5313], ["Tm", 0.0154, 0.6989, 0.5262], ["O", 0.2549, 0.0871, 0.6128], ["O", 0.8513, 0.3777, 0.753], ["O", 0.6842, 0.2946, 0.5865], ["Tm", 0.2686, 0.2253, 0.9152], ["Tm", 0.6297, 0.0411, 0.8084], ["Tm", 0.1353, 0.7603, 0.8106], ["Tm", 0.0777, 0.0585, 0.647], ["O", 0.4927, 0.8887, 0.7896], ["O", 0.9952, 0.508, 0.5296], ["O", 0.2213, 0.5541, 0.8341], ["O", 0.2915, 0.3638, 0.8715], ["O", 0.6315, 0.1634, 0.8638], ["O", 0.5316, 0.9314, 0.6278], ["O", 0.0289, 0.0597, 0.8798], ["Tm", 0.3178, 0.9213, 0.8953], ["Tm", 0.5468, 0.2101, 0.7118], ["Tm", 0.3718, 0.9757, 0.6515], ["Tm", 0.902, 0.9128, 0.5805], ["O", 0.6123, 0.3967, 0.7335], ["Tm", 0.2438, 0.7576, 0.7119], ["O", 0.4, 0.1297, 0.685], ["O", 0.2973, 0.4485, 0.6906], ["O", 0.2014, 0.8691, 0.7632], ["O", 0.1749, 0.373, 0.7834], ["Nb", 0.6495, 0.5864, 0.535], ["O", 0.0813, 0.9537, 0.5908], ["O", 0.3851, 0.8698, 0.9625], ["Nb", 0.8496, 0.2856, 0.8006], ["Tm", 0.5862, 0.7826, 0.8328], ["O", 0.8731, 0.2608, 0.8703], ["O", 0.8253, 0.5928, 0.7084], ["O", 0.6375, 0.5029, 0.6521], ["O", 0.3725, 0.8734, 0.5077], ["O", 0.5885, 0.9439, 0.876], ["O", 0.0574, 0.757, 0.948], ["O", 0.3203, 0.3859, 0.4973], ["O", 0.6286, 0.1951, 0.507], ["O", 0.0368, 0.4368, 0.703], ["Tm", 0.8089, 0.1949, 0.627], ["O", 0.7303, 0.7332, 0.8725], ["Tm", 0.4884, 0.493, 0.6951], ["O", 0.4695, 0.2162, 0.5871], ["O", 0.104, 0.261, 0.9433], ["O", 0.4325, 0.4907, 0.7955], ["O", 0.7071, 0.0681, 0.5932], ["O", 0.8022, 0.5081, 0.8937], ["Tm", 0.3944, 0.5212, 0.8642], ["O", 0.2142, 0.786, 0.8719], ["O", 0.7302, 0.8793, 0.798], ["O", 0.8917, 0.2828, 0.5189], ["Nb", 0.5978, 0.1499, 0.5623], ["O", 0.191, 0.6518, 0.6604], ["O", 0.7651, 0.8305, 0.6118], ["O", 0.3907, 0.6448, 0.7257], ["O", 0.3527, 0.3246, 0.9644], ["O", 0.7367, 0.4594, 0.5103], ["O", 0.8317, 0.5878, 0.8054], ["O", 0.578, 0.6892, 0.5784], ["O", 0.8915, 0.0288, 0.6375], ["Tm", 0.1975, 0.4635, 0.5439], ["O", 0.94, 0.1112, 0.9513], ["O", 0.5686, 0.4592, 0.8677], ["Tm", 0.2794, 0.5122, 0.7601], ["Tm", 0.1183, 0.0699, 0.8194], ["Tm", 0.8536, 0.1042, 0.723], ["Nb", 0.0091, 0.1904, 0.5396], ["Tm", 0.485, 0.8462, 0.5707], ["O", 0.5098, 0.1128, 0.7673], ["O", 0.7704, 0.586, 0.5765], ["O", 0.9799, 0.4263, 0.8159], ["O", 0.5938, 0.2281, 0.9418], ["O", 0.8995, 0.8329, 0.5023], ["O", 0.4895, 0.6755, 0.8729], ["O", 0.1325, 0.092, 0.5057], ["O", 0.7297, 0.3658, 0.826], ["Tm", 0.8745, 0.8188, 0.8334], ["Tm", 0.0243, 0.8966, 0.7337], ["O", 0.0204, 0.9153, 0.8072], ["O", 0.997, 0.6803, 0.8545], ["O", 0.2292, 0.6126, 0.5818], ["O", 0.6301, 0.73, 0.9562], ["O", 0.5313, 0.0071, 0.5384], ["Tm", 0.5083, 0.7784, 0.7343], ["Tm", 0.2273, 0.9766, 0.5531], ["O", 0.2193, 0.1306, 0.766], ["O", 0.6173, 0.671, 0.7758], ["O", 0.6987, 0.1364, 0.6827], ["O", 0.4817, 0.3315, 0.6632], ["O", 0.2852, 0.5603, 0.9294], ["O", 0.3785, 0.8859, 0.7098], ["Nb", 0.9901, 0.1964, 0.9037], ["Nb", 0.0253, 0.3576, 0.6532], ["Tm", 0.6131, 0.4877, 0.7968], ["O", 0.0314, 0.0688, 0.7158], ["O", 0.6467, 0.6903, 0.4922], ["Nb", 0.5694, 0.0887, 0.9105], ["O", 0.428, 0.5675, 0.6349], ["Nb", 0.2762, 0.5318, 0.6343], ["O", 0.1966, 0.0074, 0.9369], ["Tm", 0.3219, 0.2444, 0.6398], ["Tm", 0.7052, 0.9477, 0.655], ["Tm", 0.7699, 0.4298, 0.6926], ["O", 0.8654, 0.8809, 0.9777], ["Nb", 0.9109, 0.5391, 0.8537], ["O", 0.1099, 0.4361, 0.613], ["Nb", 0.151, 0.4024, 0.843], ["Tm", 0.773, 0.755, 0.7419], ["O", 0.9922, 0.2139, 0.598], ["O", 0.8638, 0.3451, 0.9652], ["Tm", 0.6348, 0.602, 0.9079], ["O", 0.1339, 0.8796, 0.6736], ["O", 0.948, 0.742, 0.7627], ["O", 0.984, 0.192, 0.7867], ["O", 0.877, 0.9032, 0.8907]]}, "definitions": "The barrier for holes is the channel's valence edge less the insulator's, and that for electrons is the insulator's conduction edge less the channel's. By our own rule, the glass's valence edge passes over one filled level for every 20 anions, which in oxides usually puts it 0.2 to 0.7 eV under the highest, and with nitrogen can put it further. Its conduction edge passes over up to as many empty levels that are spread over fewer than ten atoms.", "run_times": ["r²SCAN and HSE06 on the channel's crystal in our DFT code (8 atoms): 28 s on 16 vCPUs (AMD EPYC).", "melt, quench and vibrations of the glass with PET-MAD, 6 runs (97 atoms): 1,325 to 2,399 s each on 4 vCPUs (AMD EPYC, Intel Xeon).", "r²SCAN relaxation of the glass in our DFT code, 6 runs (97 atoms): 447 to 767 s each on 16 vCPUs (AMD EPYC, Intel Xeon).", "levels of the glass in our DFT code, once with HSE06 and twice with dielectric-dependent PBE0, 6 runs (97 atoms): 225 to 471 s each on 16 vCPUs (AMD EPYC, Intel Xeon).", "melt and quench of the insulator on the channel with PET-MAD, 10 runs (235 atoms): 542 to 2,800 s each on 16 vCPUs (AMD EPYC, Intel Xeon).", "r²SCAN relaxation of the stack in our DFT code, 10 runs (235 atoms): 263 to 876 s each on 16 vCPUs (AMD EPYC, Intel Xeon)."]}